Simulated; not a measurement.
{"formula": "Pa2OBr8", "space_group": "Immm", "property": "band gap", "method": {"name": "HSE06, without phonons or spin–orbit coupling, but for the values that name the coupling", "program": "dft", "known_error": "In our three tests on gaps that end in an empty f level, HSE06 without spin–orbit coupling lay 0 to 1.1 eV above the measured optical gap."}, "notes": ["HSE06's band edges were sought on its k-mesh, at points where the ground state's bands lie at or near their edges, and where its own levels pointed to a narrower gap. So a place that symmetry doesn't fix is usually taken from those bands, and is only rough.", "The change that spin–orbit coupling makes to the gap is from HSE06 made self-consistent with it.", "Coordinates of k are in the reciprocal axes of the conventional cell.", "The remaining notes are on the crystal's structure and ground state.", "Few compounds of Pa have been made, so a missing competing phase is likelier than usual."], "caution": "The crystal's structure or ground state is in some doubt; see the notes after the results.", "values": {"band_gap_eV": 3.23, "gap_type": "indirect, but nearly direct", "valence_top_at": "near k = (0.44, 0, 0)", "conduction_bottom_at": "zone-boundary point k = (0.5, 0.5, 0)", "least_direct_gap_eV": 3.24, "least_direct_gap_at": "near k = (0.5, 0, 0)", "band_gap_with_spin_orbit_eV": 2.99, "gap_type_with_spin_orbit": "direct, or nearly so", "least_direct_gap_with_spin_orbit_eV": 2.99}, "structure": {"cell": {"a": 5.705, "b": 10.608, "c": 13.485}, "sites": [["Pa", "4i", 0, 0, 0.1528], ["O", "2a", 0, 0, 0], ["Br", "4i", 0, 0, 0.3502], ["Br", "4j", 0.5, 0, 0.143], ["Br", "8l", 0, 0.2505, 0.1446]], "relaxed_in": "r²SCAN+rVV10", "starting_structure": "a calculated one from the Alexandria database"}, "ground_state": {"method": "r²SCAN+rVV10", "program": "dft", "energy_above_hull_meV_per_atom": 78, "band_gap_eV": 2.19, "band_gap_with_spin_orbit_eV": 1.95, "magnetic_order": "none"}, "notes_on_the_results": {"notes": ["The remaining notes are on the crystal's structure and ground state.", "The crystal's relaxation moved far from the starting structure."]}, "run_times": {"this_property": ["HSE06 single point with band energies, 2 runs (11 atoms): 73 s (12 k-points, bands at 3 k-points) and 1.9 min (32 k-points, bands at 2 k-points) on 16 vCPUs (Intel Xeon).", "HSE06+SOC single point with band energies (11 atoms, 12 k-points, bands at 3 k-points): 14 min on 16 vCPUs (Intel Xeon).", "Together these used 4.6 vCPU-hours."]}}